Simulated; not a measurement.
{"formula": "Nb4C3N", "space_group": "P2/c", "property": "orbital make-up of the electronic states", "method": {"name": "r²SCAN, with Löwdin's projections of the states", "program": "our DFT code", "known_error": "In our tests on 61 crystals, our DFT code and VASP agreed within 0.05 eV on a centre and 1 point on a share nine times in ten, but another choice of orbitals often changes a share by 10 to 60% of itself, and typically moves a centre by 0.1 eV, or by 0.3 for an early metal's d and 0.7 for a metal's p."}, "notes": ["Our DFT code projects the states on free atoms' orbitals, made orthogonal by Löwdin's method, and our own script averages over energy, so counts and shares are approximate.", "A shell's centre is the mean energy of the middle 80% of its filled states, over all its element's atoms, and its marks are the means around their 10% and 90% points. Its count includes its share of the bonds, so a formally empty shell has one too.", "What a shell has below the lowest energy that is counted, as in the 2s bands of N, O and F, is left out, so its count can be short.", "Energies are from the Fermi level, and states are counted down to −12 eV. A shell may have gaps between its marks, so its centre is a mean and needn't be a level. Weight in a distant band can pull a mark far out, and the centre too.", "Densities of states are of both spins, and are converged to about 5%, except beside narrow peaks and in dips. Those at the Fermi level are averaged over about 0.1 eV, so beside a steep edge they take in its tail.", "The rest of the states lies in shells that aren't named, such as most elements' outer s, or in no orbital, as between the atoms. Most metals' empty p shells aren't projected on, so their neighbours' counts and shares take in part of that weight."], "values": {"filled_shells": {"Nb 4d": {"electrons_per_atom": 3.5, "centre_eV": -4.25, "lower_mark_eV": -6.7, "upper_mark_eV": -0.8}, "C 2p": {"electrons_per_atom": 3.2, "centre_eV": -4.76, "lower_mark_eV": -6.6, "upper_mark_eV": -2.3}, "N 2p": {"electrons_per_atom": 4.2, "centre_eV": -5.1, "lower_mark_eV": -6.8, "upper_mark_eV": -2.1}}, "states_at_the_fermi_level_per_eV_per_atom": 0.28, "mean_states_per_eV_per_atom_in_ranges_from_the_fermi_level": {"−1.5 to 0 eV": 0.29, "−0.3 to 0 eV": 0.29, "0 to 0.3 eV": 0.32, "0 to 1.5 eV": 0.49}, "shares_at_the_fermi_level_percent": {"Nb 4d": 76, "C 2p": 14, "N 2p": 6, "the rest": 4}, "states_at_the_fermi_level_per_eV_per_atom_of_its_element": {"Nb 4d": 0.42, "C 2p": 0.11, "N 2p": 0.14}}, "structure": {"cell": {"a": 5.475, "b": 6.331, "c": 5.475, "beta": 109.53}, "sites": [["Nb", "4g", 0.234, 0.1312, 0.0001], ["Nb", "4g", 0.2431, 0.382, 0.4909], ["C", "2e", 0, 0.1246, 0.25], ["C", "2e", 0, 0.626, 0.25], ["C", "2f", 0.5, 0.3739, 0.25], ["N", "2f", 0.5, 0.8773, 0.25]], "relaxed_in": "r²SCAN", "starting_structure": "a calculated one from the Alexandria database"}, "ground_state": {"method": "r²SCAN", "program": "our DFT code", "energy_above_hull_meV_per_atom": 28, "magnetic_order": "none"}, "notes_on_the_results": {"notes": ["Within 1.5 eV of the Fermi level the density of states, per eV and atom and averaged over about 0.1 eV, is highest (0.63) at +1.40 eV. Within 1.5 eV of the Fermi level it is lowest (0.22) at −1.10 eV."]}, "run_times": {"this_property": ["Our DFT code, r²SCAN single point with density of states (16 atoms, 294 k-points, 1,859-point k-mesh for the density of states): 41 s on 16 vCPUs (AMD EPYC)."]}}